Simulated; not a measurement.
{"formula": "C8H8Cl2O6", "space_group": "P2_1/c", "property": "Bader charges", "method": {"name": "r²SCAN+rVV10, with Bader's analysis of the density", "program": "our DFT code", "known_error": "In our tests on over 100 crystals, our DFT code's and VASP's mean charges of an element differed by 0.01 e in the median, and by about 0.3 e at most, in perchlorates, where our DFT code's match a calculation with all the electrons."}, "notes": ["Sites are numbered by element in the order of the structure's list, and are given only where an element's atoms differ by 0.05 e or more.", "A Bader charge is not an oxidation state: in a salt it's usually smaller, and in an alloy it also counts how the atoms share the space.", "Our own script averages the atoms' charges, and gives any maximum of the density on a bond between two like atoms of a non-metal or metalloid to those atoms.", "The remaining notes are on the crystal's structure and ground state.", "In a crystal of molecules, the gap in r²SCAN+rVV10 was typically 35 to 45% narrower than by G₀W₀ in our tests."], "structure": {"cell": {"a": 10.479, "b": 7.113, "c": 6.621, "beta": 92.67}, "sites": [["C", "4e", 0.0421, 0.1814, 0.4722], ["C", "4e", 0.0855, 0.6491, 0.994], ["C", "4e", 0.1297, 0.0342, 0.4658], ["C", "4e", 0.2659, 0.0814, 0.435], ["H", "4e", 0.0754, 0.1762, 0.9527], ["H", "4e", 0.3787, 0.2318, 0.8289], ["H", "4e", 0.4255, 0.7186, 0.145], ["H", "4e", 0.4585, 0.6216, 0.8016], ["O", "4e", 0.2813, 0.2395, 0.3391], ["O", "4e", 0.3552, 0.5184, 0.9965], ["O", "4e", 0.4864, 0.6822, 0.6796], ["Cl", "4e", 0.1837, 0.6561, 0.4819]], "relaxed_in": "r²SCAN+rVV10", "starting_structure": "a measured one from the Crystallography Open Database"}, "values": {"mean_charges_e": {"C": 0.47, "H": 0.52, "O": -1.24, "Cl": -0.21}, "charges_of_unlike_sites_e": {"C1": 0.04, "C2": 0.08, "C3": 0.03, "C4": 1.72, "H1": 0.12, "H2": 0.67, "H3": 0.64, "H4": 0.63}, "mean_basin_volumes_Å3": {"C": 8.3, "H": 2.6, "O": 17.2, "Cl": 26.9}}, "ground_state": {"method": "r²SCAN+rVV10", "program": "our DFT code", "energy_above_hull_meV_per_atom": 159, "magnetic_order": "none"}, "notes_on_the_results": {"notes": ["The remaining notes are on the crystal's structure and ground state.", "Its volume ends 7% smaller than in the measured structure from which it began. The calculation leaves out thermal and zero-point expansion."]}, "run_times": {"this_property": ["Our DFT code, r²SCAN+rVV10 single point with Bader charges (48 atoms, 90 k-points): 17 s on 16 vCPUs (AMD EPYC)."]}}